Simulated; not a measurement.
{"formula": "Ca2Rh5B2Sb", "space_group": "P4/mbm", "property": "orbital make-up of the electronic states", "method": {"name": "r²SCAN, with Löwdin's projections of the states", "program": "our DFT code", "known_error": "In our tests on 61 crystals, our DFT code and VASP agreed within 0.05 eV on a centre and 1 point on a share nine times in ten, but another choice of orbitals often changes a share by 10 to 60% of itself, and typically moves a centre by 0.1 eV, or by 0.3 for an early metal's d and 0.7 for a metal's p."}, "notes": ["Our DFT code projects the states on free atoms' orbitals, made orthogonal by Löwdin's method, and our own script averages over energy, so counts and shares are approximate.", "A shell's centre is the mean energy of the middle 80% of its filled states, over all its element's atoms, and its marks are the means around their 10% and 90% points. Its count includes its share of the bonds, so a formally empty shell has one too.", "Energies are from the Fermi level, and states are counted down to −12 eV, or −17 for B 2p, Sb 5s and Sb 5p. A shell may have gaps between its marks, so its centre is a mean and needn't be a level. Weight in a distant band can pull a mark far out, and the centre too.", "Densities of states are of both spins, and are converged to about 5%, except beside narrow peaks and in dips. Those at the Fermi level are averaged over about 0.1 eV, so beside a steep edge they take in its tail.", "The rest of the states lies in shells that aren't named, such as most elements' outer s, or in no orbital, as between the atoms. Most metals' empty p shells aren't projected on, so their neighbours' counts and shares take in part of that weight.", "The empty d shell of Ca is projected on for the shares, and not for the counts.", "The d shell of Ca is wide enough to take in part of the neighbours' states, so its weight at the Fermi level can be too high.", "These states are calculated without spin–orbit coupling, which would split Sb 5p."], "values": {"filled_shells": {"Rh 4d": {"electrons_per_atom": 8.5, "centre_eV": -2.81, "lower_mark_eV": -5.1, "upper_mark_eV": -1.2}, "B 2p": {"electrons_per_atom": 2.5, "centre_eV": -4.08, "lower_mark_eV": -5.9, "upper_mark_eV": -1.2}, "Sb 5s": {"electrons_per_atom": 1.5, "centre_eV": -10.68, "lower_mark_eV": -12.1, "upper_mark_eV": -6.1}, "Sb 5p": {"electrons_per_atom": 3.4, "centre_eV": -4.47, "lower_mark_eV": -6.9, "upper_mark_eV": -1.4}}, "states_at_the_fermi_level_per_eV_per_atom": 0.45, "mean_states_per_eV_per_atom_in_ranges_from_the_fermi_level": {"−1.5 to 0 eV": 0.53, "−0.3 to 0 eV": 0.38, "0 to 0.3 eV": 0.39, "0 to 1.5 eV": 0.32}, "shares_at_the_fermi_level_percent": {"Rh 4d": 68, "B 2p": 9, "Sb 5p": 7, "Ca 3d": 5, "Sb 5s": 3, "the rest": 8}, "states_at_the_fermi_level_per_eV_per_atom_of_its_element": {"Ca 3d": 0.11, "Rh 4d": 0.61, "B 2p": 0.2, "Sb 5s": 0.13, "Sb 5p": 0.32}}, "structure": {"cell": {"a": 9.676, "c": 3.114}, "sites": [["Ca", "4g", 0.1761, 0.6761, 0], ["Rh", "2c", 0, 0.5, 0.5], ["Rh", "8j", 0.0704, 0.2258, 0.5], ["B", "4g", 0.3797, 0.8797, 0], ["Sb", "2a", 0, 0, 0]], "relaxed_in": "r²SCAN", "starting_structure": "a calculated one from the Alexandria database"}, "ground_state": {"method": "r²SCAN", "program": "our DFT code", "energy_above_hull_meV_per_atom": 35, "magnetic_order": "none"}, "notes_on_the_results": {"notes": ["Within 1.5 eV of the Fermi level the density of states, per eV and atom and averaged over about 0.1 eV, is highest (1.45) at the lower end of that range. Within 1.5 eV of the Fermi level it is lowest (0.24) at +0.80 eV."]}, "run_times": {"this_property": ["Our DFT code, r²SCAN single point with density of states, 2 runs (20 atoms, 176 k-points, 1,029-point k-mesh for the density of states): 22 to 23 s each on 16 vCPUs (AMD EPYC).", "Of these, the runs added for the analysis of the shells (methods run: r²SCAN) used 6.1 vCPU-minutes.", "Of these, the runs added for the analysis of the Fermi level (methods run: r²SCAN) used 5.9 vCPU-minutes.", "A calculation may also rest on runs that weren't added for it."]}}